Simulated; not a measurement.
{"formula": "La2Rh3PtGe4", "space_group": "P-4m2", "property": "relaxed structure and formation energy", "method": {"name": "r²SCAN", "program": "dft", "known_error": "On alloys and other crystals with few anions or none in our tests, it missed measured formation enthalpies by 0.05 eV per atom and volumes by 1.5% on average. Its competing phases and elements may have used any of our builds. Put on one zero, their energies agreed within 0.13 meV per atom in nine of ten, but about one magnetic run in fifty ended in another state."}, "notes": ["A learned potential took the relaxation's first steps, and DFT finished it. No distortion of lower symmetry was looked for, except any that an order of spins or orbitals brings, so the crystal may be unstable against one.", "The values with spin–orbit coupling rest on a further run, with no atom moved. All the others leave it out.", "The hull is built from a list of measured and predicted phases of these elements, in the same method. Most of those were relaxed by a learned potential and then loosely by DFT, which in a few left the potential's cell as it was.", "In our tests the cohesive energies of 22 transition metals missed by 0.4 eV per atom on average, and a compound carries its elements' errors in proportion.", "The states at the Fermi level are averaged over about 0.1 eV.", "A label such as Rh1 counts that element's sites, in the structure's order.", "The formation energy is relative to double hcp La, fcc Rh, fcc Pt and diamond Ge.", "Our list of phases has no other structure of this formula, so none was compared."], "structure": {"cell": {"a": 4.279, "c": 10.245}, "sites": [["La", "2g", 0, 0.5, 0.2596], ["Rh", "1a", 0, 0, 0], ["Rh", "2g", 0, 0.5, 0.6253], ["Pt", "1b", 0.5, 0.5, 0], ["Ge", "1c", 0.5, 0.5, 0.5], ["Ge", "1d", 0, 0, 0.5], ["Ge", "2g", 0, 0.5, 0.8655]], "relaxed_in": "r²SCAN", "before_relaxation": {"source": "a calculated one from the Alexandria database", "space_group": "P-4m2", "cell": {"a": 4.303, "c": 10.308}, "sites": [["La", "2g", 0, 0.5, 0.2598], ["Rh", "1a", 0, 0, 0], ["Rh", "2g", 0, 0.5, 0.6261], ["Pt", "1b", 0.5, 0.5, 0], ["Ge", "1c", 0.5, 0.5, 0.5], ["Ge", "1d", 0, 0, 0.5], ["Ge", "2g", 0, 0.5, 0.8654]]}}, "values": {"formation_energy_eV_per_atom": -0.946, "energy_above_hull_meV_per_atom": 52, "cohesive_energy_eV_per_atom": 5.48, "band_gap_eV": 0.0, "states_at_fermi_level_per_eV_per_atom": 0.54, "unenhanced_sommerfeld_coefficient_mJ_per_K2_per_mol_of_atoms": 1.27, "density_g_per_cm3": 9.49, "volume_Å3_per_atom": 18.76, "magnetic_order": "none", "formation_energy_with_spin_orbit_eV_per_atom": -0.942, "band_gap_with_spin_orbit_eV": 0.0, "states_at_fermi_level_with_spin_orbit_per_eV_per_atom": 0.53, "dimensions_of_bonding": 3, "is_polar": false, "nearest_neighbours_Å": {"Rh–Ge": 2.46, "Pt–Ge": 2.54, "La–Rh": 3.25}, "neighbours": {"La": "6 Rh (4 at 3.25 and 2 at 3.41 Å), 8 Ge (4 at 3.26 and 4 at 3.29 Å) and 2 Pt at 3.41 Å", "Rh1": "4 Ge at 2.54 Å, 4 Pt at 3.03 Å and 4 La at 3.41 Å", "Rh2": "5 Ge (1 at 2.46 and 4 at 2.49 Å) and 4 La at 3.25 Å", "Pt": "4 Ge at 2.54 Å, 4 Rh at 3.03 Å and 4 La at 3.41 Å", "Ge1 and Ge2": "4 Rh at 2.49 Å, 4 Ge at 3.03 Å and 4 La at 3.26 Å", "Ge3": "3 Rh (1 at 2.46 and 2 at 2.54 Å), 2 Pt at 2.54 Å and 4 La at 3.29 Å"}, "shortest_distances_of_other_pairs_Å": {"Rh–Rh": 3.97}, "lowest_mixture_of_other_formulas": [{"formula": "LaRh2Ge2", "space_group": "I4/mmm", "share_of_atoms": 0.5, "formation_energy_eV_per_atom": -0.967, "structure_is_from": "the Materials Project"}, {"formula": "LaRhPtGe2", "space_group": "P4/nmm", "share_of_atoms": 0.5, "formation_energy_eV_per_atom": -1.028, "structure_is_by_analogy": true}], "energy_above_that_mixture_meV_per_atom": 52}, "notes_on_the_results": {"notes": ["No lower state came from starting with parallel or opposed spins. The first, coarse run had moments, which died in the relaxation."]}, "run_times": {"relaxation_and_ground_state": ["The learned potential PET-MAD, first guess at the structure, which DFT may not use (10 atoms): 9 s on 4 vCPUs (AMD EPYC).", "r²SCAN single point, 9 runs (10 atoms): from 12 s (200 k-points, light settings) to 32 s (486 k-points) on 4 vCPUs (AMD EPYC), summing to 3.0 min.", "r²SCAN single point, 3 runs (20 atoms, spin-polarised, light settings): from 18 s (100 k-points) to 25 s (128 k-points) on 16 vCPUs (AMD EPYC), summing to 67 s.", "r²SCAN relaxation, 2 runs (10 atoms, 196 k-points, spin-polarised, 10 steps): 39 to 42 s each on 16 vCPUs (AMD EPYC).", "r²SCAN single point with band energies (10 atoms, 256 k-points, bands at 126 k-points): 17 s on 16 vCPUs (AMD EPYC).", "r²SCAN single point with density of states (10 atoms, 147 k-points, 1,176-point k-mesh for the density of states): 29 s on 4 vCPUs (AMD EPYC).", "r²SCAN+SOC single point with density of states (10 atoms, 147 k-points, 1,176-point k-mesh for the density of states): 37 s on 16 vCPUs (AMD EPYC).", "Together these used 68 vCPU-minutes."]}}